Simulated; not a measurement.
{"formula": "Y4Ir7Ge6", "space_group": "Im-3m", "property": "Bader charges", "method": {"name": "r²SCAN, with Bader's analysis of the density", "program": "our DFT code", "known_error": "In our tests on over 100 crystals, our DFT code's and VASP's mean charges of an element differed by 0.01 e in the median, and by about 0.3 e at most, in perchlorates, where our DFT code's match a calculation with all the electrons."}, "notes": ["Sites are numbered by element in the order of the structure's list, and are given only where an element's atoms differ by 0.05 e or more.", "A Bader charge is not an oxidation state: in a salt it's usually smaller, and in an alloy it also counts how the atoms share the space.", "Our own script averages the atoms' charges, and gives any maximum of the density on a bond between two like atoms of a non-metal or metalloid to those atoms.", "Electrons between the atoms, as in an electride, count as an atom's unless the density has a maximum there.", "The values leave out spin–orbit coupling."], "values": {"mean_charges_e": {"Y": 1.8, "Ir": -1.0, "Ge": -0.03}, "charges_of_unlike_sites_e": {"Ir1": -0.93, "Ir2": -1.01}, "mean_basin_volumes_Å3": {"Y": 13.3, "Ir": 20.4, "Ge": 16.0}}, "structure": {"cell": {"a": 8.36}, "sites": [["Y", "8c", 0.25, 0.25, 0.25], ["Ir", "2a", 0, 0, 0], ["Ir", "12d", 0.25, 0, 0.5], ["Ge", "12e", 0.32, 0, 0]], "relaxed_in": "r²SCAN", "starting_structure": "a calculated one from the Open Quantum Materials Database"}, "ground_state": {"method": "r²SCAN", "program": "our DFT code", "energy_above_hull_meV_per_atom": 0, "magnetic_order": "none"}, "run_times": {"this_property": ["Our DFT code, r²SCAN single point with Bader charges (17 atoms, 7×7×7 k-mesh): 42 s on 4 vCPUs (Intel Xeon)."]}}